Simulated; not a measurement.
{"formula": "BaDy2PdO5", "space_group": "P4/mbm", "property": "dielectric response", "method": {"name": "r²SCAN perturbation theory, at 0 K", "program": "our DFT code", "known_error": "In our tests against measurements, in r²SCAN, electronic permittivities over 5, in transition metals' compounds, were typically 16% too high (12 crystals), and static ones from 20 to 40 were 16% off (20, mostly measured at room temperature); in oxides with 4f in the core, three electronic ones were within 7% and four static ones under 30 were 1 to 22% off."}, "notes": ["The indices and the reflectance, at normal incidence, hold well below the gap and above the vibrations, and the polarisability is by Clausius and Mossotti's relation. A single permittivity is a mean over directions, and the single index and the reflectance follow from the mean electronic permittivity. The principal indices are listed lowest first, and the birefringence is their spread.", "Tensors have x along a and y in the plane of a and b, and a Born tensor is that of the atom at its site's listed position, with a row for each direction of the field. An element's sites are numbered in the structure's order.", "The listed frequencies are harmonic, at Γ and transverse, with each degenerate set given once. Stability away from Γ wasn't calculated.", "The remaining notes are on the crystal's structure and ground state.", "Dy is calculated as trivalent, with its 4f electrons held in the core, so their moment and levels are left out. Its PAW file is pslibrary's, regenerated with an added f projector that was set by agreement with VASP.", "The gap in r²SCAN is usually too narrow, but the 4f levels that are left out, above all Pr's and Tb's, can really lie inside a wide gap, and make the real one narrower still."], "structure": {"cell": {"a": 6.512, "c": 5.855}, "sites": [["Ba", "2a", 0, 0, 0], ["Dy", "4h", 0.1731, 0.6731, 0.5], ["Pd", "2d", 0, 0.5, 0], ["O", "2b", 0, 0, 0.5], ["O", "8k", 0.3591, 0.8591, 0.259]], "relaxed_in": "r²SCAN", "starting_structure": "a measured one from the Crystallography Open Database"}, "values": {"static_permittivity": 22.7, "electronic_permittivity": 5.1, "ionic_permittivity": 17.6, "refractive_index": 2.26, "principal_refractive_indices": [2.214, 2.214, 2.347], "birefringence": 0.133, "reflectance_below_the_gap": 0.149, "electronic_polarisability_Å3_per_formula_unit": 17.1, "static_permittivity_tensor": [[22.8, 0, 0], [0, 22.8, 0], [0, 0, 22.5]], "electronic_permittivity_tensor": [[4.9, 0, 0], [0, 4.9, 0], [0, 0, 5.51]], "born_charges_e": [{"site": "Ba", "mean": 2.84, "tensor": [[2.9, -0.09, 0], [0.09, 2.9, 0], [0, 0, 2.73]]}, {"site": "Dy", "mean": 4.16, "tensor": [[4.16, 0.5, 0], [0.5, 4.16, 0], [0, 0, 4.16]]}, {"site": "Pd", "mean": 1.12, "tensor": [[0.34, -0.98, 0], [-0.98, 0.34, 0], [0, 0, 2.68]]}, {"site": "O1", "mean": -2.67, "tensor": [[-2.9, 0.33, 0], [-0.33, -2.9, 0], [0, 0, -2.22]]}, {"site": "O2", "mean": -2.4, "tensor": [[-2.17, -0.32, 0.42], [-0.32, -2.17, 0.42], [0.63, 0.63, -2.87]]}], "infrared_active_frequencies_cm-1": [94, 94, 102, 136, 145, 192, 206, 227, 293, 322, 347, 370, 442, 605, 670], "permittivity_that_each_adds": [0.43, 3.2, 0.02, 5.68, 0.0, 1.37, 0.58, 3.33, 0.88, 0.07, 0.77, 0.48, 0.01, 0.52, 0.25], "other_optical_frequencies_cm-1": [72, 89, 112, 113, 141, 152, 155, 162, 172, 224, 239, 246, 263, 308, 371, 375, 395, 404, 594, 620, 704, 716], "highest_polar_longitudinal_frequency_cm-1": 711}, "ground_state": {"method": "r²SCAN", "program": "our DFT code", "energy_above_hull_meV_per_atom": 0, "magnetic_order_without_4f_moments": "none"}, "notes_on_the_results": {"notes": ["Of the 17.6 that the ions add to the mean permittivity, 5.68 comes from the vibration at 136 cm⁻¹ (kinetic energy 38% Pd, 27% Dy, 19% Ba and 15% O), 3.33 from that at 227 cm⁻¹ (76% O and 21% Pd) and 3.20 from that at 94 cm⁻¹ (73% Ba and 13% Pd). The lowest vibration that adds 0.1 or more is at 94 cm⁻¹ (73% Ba and 17% Pd), and adds 0.43. The polar vibrations' mean frequency, weighted by what each adds and taken over inverse squares, is 143 cm⁻¹.", "The lowest optical vibration's kinetic energy is 100% Dy, and the highest one's 99% O.", "The structure's symmetry forbids piezoelectricity."]}, "run_times": {"this_property": ["Our DFT code, r²SCAN DFPT Γ-point phonons, permittivity and Born charges with their ground state (18 atoms, 54 k-points, 96-point k-mesh for the field's response in a reduced basis): 4.4 min on 16 vCPUs (AMD EPYC)."]}}